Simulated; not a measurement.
{"formula": "Pt3Cu4", "space_group": "R3", "property": "electric field gradients and quadrupole couplings", "method": {"name": "r²SCAN", "program": "dft", "known_error": "These runs use's own PAW data, which differ from the ground state's."}, "notes": ["The gradients are for atoms at rest. Vzz is the tensor's principal value of largest size. A coupling is the size of eQVzz/h, for the isotope's tabulated quadrupole moment Q (Stone, IAEA, INDC(NDS)-0833, 2021). A site's number counts its element's sites in the structure's order.", "Spin–orbit coupling is left out, which can move the gradients at and beside Pt. In our tests it moved some heavy elements' by next to nothing, and Bi's in Bi₂Se₃ by over half.", "We haven't compared a gradient at Pt with measurement, so the known error doesn't cover it."], "caution": "Some of these results are doubtful; see the notes after them.", "values": {"sites": {"Pt": {"Vzz_1e21_V_per_m2": -3.09, "asymmetry": 0.98}, "Cu1": {"Vzz_1e21_V_per_m2": 1.04, "asymmetry": 0.0, "isotope": "63Cu", "quadrupole_coupling_size_MHz": 5.52, "highest_NQR_line_MHz": 2.76}, "Cu2": {"Vzz_1e21_V_per_m2": 1.52, "asymmetry": 0.86, "isotope": "63Cu", "quadrupole_coupling_size_MHz": 8.07, "highest_NQR_line_MHz": 4.5}}}, "structure": {"cell": {"a": 7.019, "c": 6.559}, "sites": [["Pt", "9b", 0.054, 0.8089, 0], ["Cu", "3a", 0, 0, 0.3363], ["Cu", "9b", 0.1456, 0.4327, 0.3318]], "relaxed_in": "r²SCAN", "starting_structure": "a calculated one from the Alexandria database"}, "ground_state": {"method": "r²SCAN", "program": "dft", "energy_above_hull_meV_per_atom": 56, "magnetic_order": "none"}, "notes_on_the_results": {"notes": ["By Löwdin's projections in the DFT code, Pt's d orbitals hold 9.16 electrons, and dxy + dx²−y² − (dxz + dyz)/2 − dz² is +0.01, with z along the axis of Vzz. These counts move charge from anions to cations, so they compare only between sites with like neighbours, and to about 0.03 electron. A positive imbalance makes Vzz more positive, but uneven p orbitals, which aren't counted, often outweigh it.", "The gradient at Pt is what is left of large parts that cancel.", "At Cu1 and Cu2, a coarser mesh of k-points may change the gradient by up to a quarter, or by 0.04 × 10²¹ V/m² where it is small.", "Where the asymmetry is near 1, Vzz's sign and axis say little.", "The remaining notes are on the crystal's structure and ground state.", "Another structure of this formula, one from Alexandria in space group R-3, lies 15 meV per atom below the crystal."]}, "run_times": {"this_property": ["r²SCAN single point with electric field gradients (7 atoms, 4,320 k-points): 20 s on 16 vCPUs (AMD EPYC).", "r²SCAN single point with electric field gradients on a coarser k-mesh as a check (7 atoms, 2,200 k-points): 80 s on 4 vCPUs (Intel Xeon).", "r²SCAN single point (7 atoms, 1,152 k-points): 2.5 min on 4 vCPUs (Intel Xeon).", "Together these used 21 vCPU-minutes."]}}